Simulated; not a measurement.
{"formula": "Pa3P4", "space_group": "I-43d", "property": "relaxed structure and formation energy", "method": {"name": "r²SCAN", "program": "dft", "known_error": "On compounds of Pa to Cm in our tests, with or without rVV10, it missed over 50 measured formation enthalpies by 0.07 to 0.08 eV per atom and 147 volumes by 2.2% on average."}, "notes": ["A learned potential took the relaxation's first steps, and DFT finished it. No distortion of lower symmetry was looked for, except any that an order of spins or orbitals brings, so the crystal may be unstable against one.", "The values with spin–orbit coupling rest on a further run, with no atom moved. All the others leave it out. With Pa to Cm we haven't tested the coupling's effect on the formation energy against measurement, and it can differ much between functionals and between programs.", "The hull is built from a list of measured and predicted phases of these elements, in the same method. Most of those were relaxed by a learned potential and then loosely by DFT, which in a few left the potential's cell as it was.", "In our tests the cohesive energies of Th to Cm missed by up to 1 eV per atom.", "The states at the Fermi level are averaged over about 0.1 eV.", "Our list of phases has no other structure of this formula, so none was compared.", "Few compounds of Pa have been made, so a missing competing phase is likelier than usual.", "Protactinium has no stable isotope, so this crystal is radioactive.", "This is the lowest state found from seven collinear starts.", "DFT can miss strong correlation in the 5f bands of protactinium, so the real states at the Fermi level may be quite different."], "values": {"formation_energy_eV_per_atom": -1.363, "energy_above_hull_meV_per_atom": 0, "cohesive_energy_eV_per_atom": 6.03, "band_gap_eV": 0.0, "states_at_fermi_level_per_eV_per_atom": 1.37, "unenhanced_sommerfeld_coefficient_mJ_per_K2_per_mol_of_atoms": 3.23, "density_g_per_cm3": 9.52, "volume_Å3_per_atom": 20.37, "magnetic_order": "none", "formation_energy_with_spin_orbit_eV_per_atom": -1.393, "band_gap_with_spin_orbit_eV": 0.0, "states_at_fermi_level_with_spin_orbit_per_eV_per_atom": 1.42, "dimensions_of_bonding": 3, "is_polar": false, "nearest_neighbours_Å": {"Pa–P": 2.83}, "neighbours": {"Pa": "8 P (4 at 2.83 and 4 at 2.91 Å)", "P": "6 Pa (3 at 2.83 and 3 at 2.91 Å)"}, "shortest_distances_of_other_pairs_Å": {"Pa–Pa": 3.88}, "lowest_mixture_of_other_formulas": [{"formula": "PaP", "space_group": "Fm-3m", "share_of_atoms": 0.571, "formation_energy_eV_per_atom": -1.461, "structure_is_by_analogy": true}, {"formula": "PaP2", "space_group": "I4mm", "share_of_atoms": 0.429, "formation_energy_eV_per_atom": -1.168, "structure_is_by_analogy": true}], "energy_above_that_mixture_meV_per_atom": -27}, "measured": ["Measured at an unlisted temperature: a = 8.242 Å (Wojakowski et al., Journal of the Less-Common Metals 83, 169, 1982; COD 1539336). The relaxed volume is 1.9% larger. In the measured cell, the relaxed fractional coordinates put every atom within 0.06 Å of its measured place.", "Measured: volume 20.00 Å³/atom (diffraction)."], "structure": {"cell": {"a": 8.293}, "sites": [["Pa", "12a", 0.375, 0, 0.25], ["P", "16c", 0.0788, 0.0788, 0.0788]], "relaxed_in": "r²SCAN", "before_relaxation": {"source": "a measured one from the Crystallography Open Database", "space_group": "I-43d", "cell": {"a": 8.242}, "sites": [["Pa", "12a", 0.375, 0, 0.25], ["P", "16c", 0.083, 0.083, 0.083]]}}, "notes_on_the_results": {"notes": ["Through its 8 P, Pa shares faces with 8 Pa, edges with 4 Pa, and corners with 8 Pa.", "The formation energy is relative to tetragonal Pa and black P (measured enthalpies usually start from red P or else from white P, which lies higher).", "The relaxed crystal is itself among the listed phases, one from the Materials Project, and the Materials Project or the COD lists a sample in its space group."]}, "run_times": {"relaxation_and_ground_state": ["r²SCAN single point, 11 runs (14 atoms): from 10 s (5×5×5 k-mesh, light settings) to 2.3 min (7×7×7 k-mesh, spin-polarised) on 4 vCPUs (AMD EPYC), summing to 9.3 min.", "r²SCAN single point, 3 runs (spin-polarised, light settings): from 45 s (14 atoms, 5×5×5 k-mesh) to 6.3 min (28 atoms, 108 k-points) on 16 vCPUs (AMD EPYC), summing to 9.4 min.", "r²SCAN relaxation (14 atoms, 6×6×6 k-mesh, 5 steps): 35 s on 16 vCPUs (AMD EPYC).", "r²SCAN single point with band energies, 2 runs (14 atoms, 6×6×6 k-mesh, bands at 47 k-points): 17 to 20 s each on 16 vCPUs (AMD EPYC).", "r²SCAN single point with density of states (14 atoms, 4×4×4 k-mesh, 8×8×8 k-mesh for the density of states): 34 s on 4 vCPUs (AMD EPYC).", "r²SCAN+SOC single point with density of states (14 atoms, 4×4×4 k-mesh, 8×8×8 k-mesh for the density of states): 77 s on 16 vCPUs (AMD EPYC).", "Together these used 3.8 vCPU-hours."]}}